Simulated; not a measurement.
{"formula": "WFeB", "space_group": "Pnma", "property": "dilute substitutional solute", "of": {"solute": "Cu"}, "method": {"name": "r²SCAN supercell, relaxed in a fixed cell and corrected for its strain", "program": "dft", "known_error": "In pure non-magnetic metals, plain r²SCAN missed 22 measured heats of solution by 0.13 eV on average and up to 0.5, 32 changes of volume by 0.6 Å³ and up to 3.8, with transition metals' the worst, and 18 bindings with a vacancy by 0.07 eV and up to 0.2, and all three heats at saturation were 0.3 to 0.7 eV too high; no compound was checked; no magnet was checked in this functional."}, "notes": ["One atom of Cu took the place of one of Fe or W or B in an antiferromagnetic supercell of 72 atoms that repeats every 9.4 Å, and the atoms were relaxed in the fixed cell. Each of three unlike sites was calculated.", "The values leave out spin–orbit coupling.", "The remaining notes are on the crystal's structure and ground state.", "r²SCAN puts the magnetic metals Cr, Fe and Co too low in energy beside many of their compounds, so one that has been made can seem unstable, most of all where that element is among its competing phases.", "r²SCAN can give a metal moments that are too large, or that the real one lacks, and can choose the wrong order."], "values": {"replaces": "Fe", "heat_of_solution_from_its_element_eV": 0.94, "chemical_potential_of_the_replaced_atom_for_that_heat_from_its_element_eV": 0.0, "heat_of_solution_at_saturation_eV": 0.94, "change_of_volume_Å3_per_solute_atom": 0.1}, "structure": {"cell": {"a": 5.798, "b": 3.145, "c": 6.884}, "sites": [["W", "4c", 0.0321, 0.25, 0.1695], ["Fe", "4c", 0.1398, 0.25, 0.5589], ["B", "4c", 0.2624, 0.25, 0.865]], "relaxed_in": "r²SCAN", "starting_structure": "a calculated one from the Materials Project"}, "ground_state": {"method": "r²SCAN", "program": "dft", "energy_above_hull_meV_per_atom": 14, "magnetic_order": "antiferromagnetic"}, "notes_on_the_results": {"notes": ["Its heat of solution on Fe is 0.94 eV, counted from fcc Cu (space group Fm-3m). That is for the growth of the host that favours the solute most, with a chemical potential, counted from the element at 0 K, of 0.00 eV for Fe, in equilibrium with elemental Fe. The heat would be 1.46 eV on W and 1.88 eV on B, in the growth that favours each. So those differences needn't be site preferences. The Cu prefers the site of Fe to that of W by 0.52 eV where the host is grown poorest in Fe or W, and the site of Fe to that of W by 0.73 eV where it is poorest in B. None of the compounds of Cu that were calculated would form first in that growth, so the heat at saturation is the same. The higher the heat at saturation, the less dissolves.", "With the Cu on Fe, relaxing moves the nearest atoms: 4 B by 0.01 Å outwards; 2 Fe by 0.02 Å outwards. The Cu ends 0.04 Å off the site, and as nearest neighbours has 4 B at 2.13 to 2.28 Å and 2 Fe at 2.43 Å. By the cell's stress and the host's bulk modulus, each atom of Cu would hardly change the crystal's volume, by 0.1 Å³. The Cu itself has next to no moment. The cell has a net moment of 2.14 μB.", "On W the Cu would change the volume by −1.5 Å³, and has 5 B at 2.24 to 2.59 Å and 6 Fe at 2.58 to 2.74 Å. On B it would change the volume by +8.0 Å³, and has 4 Fe at 2.26 to 2.34 Å and 5 W at 2.43 to 2.51 Å.", "No site between the atoms was calculated. Each cell was relaxed again after the Cu had been pushed 0.3 Å off its place, so that no symmetry could hold it. That gained no more than 0.02 eV. A lower form may still have been missed. Zero-point motion and the entropy of vibrations are left out."]}, "run_times": {"this_property": ["Choice of a supercell: 2 s on 16 vCPUs (AMD EPYC).", "r²SCAN single point (12 atoms, 1,296 k-points, spin-polarised): 5 s on one H100 GPU.", "r²SCAN single point, 11 runs (spin-polarised): from 57 s (12 atoms, 1,296 k-points) to 16 min (72 atoms, 6×6×6 k-mesh) on 16 vCPUs, summing to 56 min.", "r²SCAN relaxation in a fixed cell, 9 runs (72 atoms, 24 k-points, spin-polarised): from 2.1 min (4 steps) to 5.3 min (5 steps) on 16 vCPUs, summing to 26 min.", "Together these used 22 vCPU-hours and 5 s of an H100.", "Its runs, timed or not, include those on the perfect crystal, but not any shared ones behind its elements' energies and its competing phases."]}}